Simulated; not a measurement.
{"formula": "AgSCN", "space_group": "C2/c", "property": "electric field gradients and quadrupole couplings", "method": {"name": "r²SCAN", "program": "dft", "known_error": "In our tests on 74 crystals, 83 quadrupole couplings of various elements lay typically 10% from the measured ones, and within 25% four times in five, though small ones can be far off."}, "notes": ["The gradients are for atoms at rest. Vzz is the tensor's principal value of largest size. A coupling is the size of eQVzz/h, for the isotope's tabulated quadrupole moment Q (Stone, IAEA, INDC(NDS)-0833, 2021).", "The remaining notes are on the crystal's structure and ground state.", "r²SCAN puts Cu's and Ag's filled d levels too high, so such a compound's gap is typically 0.6 to 1.1 eV too narrow, and can close."], "structure": {"cell": {"a": 8.751, "b": 8.066, "c": 8.129, "beta": 94.13}, "sites": [["Ag", "8f", 0.0955, 0.1426, 0.0996], ["C", "8f", 0.1426, 0.3936, 0.6103], ["N", "8f", 0.0574, 0.2978, 0.5478], ["S", "8f", 0.239, 0.0314, 0.8024]], "relaxed_in": "r²SCAN", "starting_structure": "a measured one from the Crystallography Open Database"}, "values": {"sites": {"Ag": {"Vzz_1e21_V_per_m2": -17.1, "asymmetry": 0.36}, "C": {"Vzz_1e21_V_per_m2": -2.91, "asymmetry": 0.04}, "N": {"Vzz_1e21_V_per_m2": -3.39, "asymmetry": 0.36, "Vzz_axis": "towards a neighbouring C", "isotope": "14N", "quadrupole_coupling_size_MHz": 1.67, "highest_NQR_line_MHz": 1.41}, "S": {"Vzz_1e21_V_per_m2": 20.1, "asymmetry": 0.45, "isotope": "33S", "quadrupole_coupling_size_MHz": 33.8, "highest_NQR_line_MHz": 17.5}}}, "ground_state": {"method": "r²SCAN", "program": "dft", "energy_above_hull_meV_per_atom": 268, "magnetic_order": "none"}, "notes_on_the_results": {"notes": ["By Löwdin's projections, N's p orbital along the axis of Vzz holds 1.45 electrons, and the two across it 1.23 each on average. These counts move charge from anions to cations, so they compare only between sites with like neighbours, and to about 0.03 electron. They can explain a change of tens of percent in a gradient, but no smaller one."]}, "run_times": {"this_property": ["r²SCAN single point with electric field gradients (16 atoms, 147 k-points): 5 s on 16 vCPUs (AMD EPYC).", "r²SCAN single point (16 atoms, 147 k-points): 7 s on 16 vCPUs (AMD EPYC).", "Together these used 3.2 vCPU-minutes."]}}